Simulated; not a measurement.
{"formula": "(NH4)2VO(P2O7)", "space_group": "P4bm", "property": "infrared spectrum", "method": {"name": "r²SCAN+U+rVV10 (U = 1 eV on V), from the harmonic vibrations at Γ and the Born charges, with those charges from Berry phases, and with the electronic permittivity in HSE06", "program": "dft", "known_error": "In our tests of r²SCAN on 200 measured infrared and Raman lines of 41 crystals, half of the frequencies were within 1.6% and nine in ten within 7%, soft ones worst, but no intensity was compared with a measurement; none of those tests was on a magnet."}, "notes": ["In our tests HSE06's electronic permittivity was 5% below the measured one in MnO, and 7 to 25% below PBEsol+U's in four oxides.", "By symmetry, the optical modes are 11B1 + 17B2, seen in Raman spectra alone; 18A1 + 32E, seen in both Raman and infrared spectra; and 13A2, seen in neither.", "Only a few kinds of bond are examined in naming a mode's motion, so it may also stretch others.", "The lines are at their harmonic, transverse frequencies, and a negative one is imaginary. Stability away from Γ wasn't calculated. Intensities are areas, averaged over directions and for a mole of the formula as it's written. A relative one has the largest as 100, and is null where symmetry forbids the line. Brackets give the direction of the field that is absorbed. Only the main shares of the kinetic energy are given.", "Harmonic stretches of bonds to H lie several per cent above the real ones.", "The remaining notes are on the crystal's structure and ground state.", "r²SCAN+U+rVV10 can choose the wrong magnetic order, or give one to a crystal that really has none.", "A U can give moments to a compound with one d electron that really has none, as it does the metal SrVO₃, and VO₂, whose ions really pair."], "caution": "Some of these results are doubtful; see the notes after them.", "structure": {"cell": {"a": 8.354, "c": 5.569}, "sites": [["N", "4c", 0.1687, 0.6687, 0], ["H", "4c", 0.1841, 0.6841, 0.1796], ["H", "4c", 0.2457, 0.7457, -0.0909], ["H", "8d", 0.0524, 0.6911, 0.9506], ["V", "2a", 0, 0, 0.4861], ["P", "4c", 0.3714, 0.8714, 0.4971], ["O", "2a", 0, 0, 0.7709], ["O", "2b", 0.5, 0, 0.3991], ["O", "4c", 0.3715, 0.8715, 0.7668], ["O", "8d", 0.076, 0.214, 0.3834]], "relaxed_in": "r²SCAN+U+rVV10 (U = 1 eV on V)", "starting_structure": "a calculated one from the Materials Project"}, "values": {"infrared_active_lines": 50, "strongest_line_cm-1": null, "as_calculated_for_the_unstable_structure": {"strongest_line_cm-1": 1067, "its_intensity_km_per_mol": 2634, "total_intensity_km_per_mol": 17472, "highest_polar_longitudinal_frequency_cm-1": 3537, "lines": [{"frequency_cm-1": -192, "symmetry": "A2", "relative_intensity": null, "raman_active": false, "kinetic_energy": "H 95%", "motion": "turns NH₄ groups"}, {"frequency_cm-1": -190, "symmetry": "B1", "relative_intensity": null, "raman_active": true, "kinetic_energy": "H 94%", "motion": "turns NH₄ groups"}, {"frequency_cm-1": -159, "symmetry": "E (⊥ c)", "relative_intensity": 5, "raman_active": true, "kinetic_energy": "H 90%", "motion": "turns NH₄ groups"}, {"frequency_cm-1": 83, "symmetry": "A2", "relative_intensity": null, "raman_active": false, "kinetic_energy": "O 53%, V 33%"}, {"frequency_cm-1": 89, "symmetry": "E (⊥ c)", "relative_intensity": 0, "raman_active": true, "kinetic_energy": "O 70%"}, {"frequency_cm-1": 98, "symmetry": "B1", "relative_intensity": null, "raman_active": true, "kinetic_energy": "O 40%, N 40%"}, {"frequency_cm-1": 102, "symmetry": "E (⊥ c)", "relative_intensity": 1, "raman_active": true, "kinetic_energy": "O 71%"}, {"frequency_cm-1": 120, "symmetry": "B2", "relative_intensity": null, "raman_active": true, "kinetic_energy": "O 62%, P 36%"}, {"frequency_cm-1": 128, "symmetry": "A2", "relative_intensity": null, "raman_active": false, "kinetic_energy": "O 86%"}, {"frequency_cm-1": 133, "symmetry": "A1 (∥ c)", "relative_intensity": 0, "raman_active": true, "kinetic_energy": "O 53%, N 27%"}, {"frequency_cm-1": 140, "symmetry": "E (⊥ c)", "relative_intensity": 0, "raman_active": true, "kinetic_energy": "O 81%"}, {"frequency_cm-1": 156, "symmetry": "E (⊥ c)", "relative_intensity": 0, "raman_active": true, "kinetic_energy": "O 50%, N 28%"}, {"frequency_cm-1": 178, "symmetry": "B2", "relative_intensity": null, "raman_active": true, "kinetic_energy": "N 54%, O 29%", "motion": "shifts NH₄ groups"}, {"frequency_cm-1": 192, "symmetry": "B1", "relative_intensity": null, "raman_active": true, "kinetic_energy": "O 41%, N 33%, H 18%"}, {"frequency_cm-1": 193, "symmetry": "A2", "relative_intensity": null, "raman_active": false, "kinetic_energy": "N 50%, H 19%, V 17%", "motion": "shifts NH₄ groups"}, {"frequency_cm-1": 195, "symmetry": "E (⊥ c)", "relative_intensity": 2, "raman_active": true, "kinetic_energy": "N 46%, O 30%, H 17%", "motion": "shifts NH₄ groups"}, {"frequency_cm-1": 202, "symmetry": "E (⊥ c)", "relative_intensity": 0, "raman_active": true, "kinetic_energy": "O 49%, N 24%, P 16%"}, {"frequency_cm-1": 205, "symmetry": "A1 (∥ c)", "relative_intensity": 2, "raman_active": true, "kinetic_energy": "N 37%, V 31%, O 16%"}, {"frequency_cm-1": 221, "symmetry": "E (⊥ c)", "relative_intensity": 0, "raman_active": true, "kinetic_energy": "O 58%, N 30%"}, {"frequency_cm-1": 232, "symmetry": "E (⊥ c)", "relative_intensity": 2, "raman_active": true, "kinetic_energy": "O 34%, N 33%, P 17%"}, {"frequency_cm-1": 241, "symmetry": "A2", "relative_intensity": null, "raman_active": false, "kinetic_energy": "O 62%"}, {"frequency_cm-1": 250, "symmetry": "A1 (∥ c)", "relative_intensity": 10, "raman_active": true, "kinetic_energy": "N 40%, O 29%"}, {"frequency_cm-1": 252, "symmetry": "B2", "relative_intensity": null, "raman_active": true, "kinetic_energy": "O 52%, N 32%"}, {"frequency_cm-1": 268, "symmetry": "E (⊥ c)", "relative_intensity": 5, "raman_active": true, "kinetic_energy": "O 64%, N 18%"}, {"frequency_cm-1": 281, "symmetry": "A1 (∥ c)", "relative_intensity": 0, "raman_active": true, "kinetic_energy": "O 84%"}, {"frequency_cm-1": 289, "symmetry": "B1", "relative_intensity": null, "raman_active": true, "kinetic_energy": "O 94%"}, {"frequency_cm-1": 295, "symmetry": "A1 (∥ c)", "relative_intensity": 0, "raman_active": true, "kinetic_energy": "O 47%, N 33%"}, {"frequency_cm-1": 304, "symmetry": "B2", "relative_intensity": null, "raman_active": true, "kinetic_energy": "N 65%, H 19%", "motion": "shifts NH₄ groups"}, {"frequency_cm-1": 336, "symmetry": "E (⊥ c)", "relative_intensity": 0, "raman_active": true, "kinetic_energy": "O 53%, V 43%"}, {"frequency_cm-1": 354, "symmetry": "E (⊥ c)", "relative_intensity": 1, "raman_active": true, "kinetic_energy": "O 70%"}, {"frequency_cm-1": 355, "symmetry": "A2", "relative_intensity": null, "raman_active": false, "kinetic_energy": "H 96%", "motion": "turns NH₄ groups"}, {"frequency_cm-1": 356, "symmetry": "B1", "relative_intensity": null, "raman_active": true, "kinetic_energy": "H 86%", "motion": "turns NH₄ groups"}, {"frequency_cm-1": 369, "symmetry": "E (⊥ c)", "relative_intensity": 39, "raman_active": true, "kinetic_energy": "H 52%, O 26%, V 19%"}, {"frequency_cm-1": 376, "symmetry": "B2", "relative_intensity": null, "raman_active": true, "kinetic_energy": "O 89%"}, {"frequency_cm-1": 381, "symmetry": "E (⊥ c)", "relative_intensity": 13, "raman_active": true, "kinetic_energy": "H 38%, O 31%, V 29%"}, {"frequency_cm-1": 389, "symmetry": "A1 (∥ c)", "relative_intensity": 0, "raman_active": true, "kinetic_energy": "H 89%", "motion": "turns NH₄ groups"}, {"frequency_cm-1": 396, "symmetry": "E (⊥ c)", "relative_intensity": 1, "raman_active": true, "kinetic_energy": "H 84%", "motion": "turns NH₄ groups"}, {"frequency_cm-1": 413, "symmetry": "B1", "relative_intensity": null, "raman_active": true, "kinetic_energy": "O 86%"}, {"frequency_cm-1": 423, "symmetry": "B2", "relative_intensity": null, "raman_active": true, "kinetic_energy": "H 96%", "motion": "turns NH₄ groups"}, {"frequency_cm-1": 434, "symmetry": "E (⊥ c)", "relative_intensity": 18, "raman_active": true, "kinetic_energy": "O 83%"}, {"frequency_cm-1": 458, "symmetry": "A2", "relative_intensity": null, "raman_active": false, "kinetic_energy": "O 85%"}, {"frequency_cm-1": 487, "symmetry": "B2", "relative_intensity": null, "raman_active": true, "kinetic_energy": "O 96%"}, {"frequency_cm-1": 497, "symmetry": "A1 (∥ c)", "relative_intensity": 1, "raman_active": true, "kinetic_energy": "O 96%"}, {"frequency_cm-1": 513, "symmetry": "B1", "relative_intensity": null, "raman_active": true, "kinetic_energy": "O 65%, P 33%"}, {"frequency_cm-1": 521, "symmetry": "A2", "relative_intensity": null, "raman_active": false, "kinetic_energy": "O 63%, P 36%"}, {"frequency_cm-1": 522, "symmetry": "E (⊥ c)", "relative_intensity": 17, "raman_active": true, "kinetic_energy": "O 52%, P 38%"}, {"frequency_cm-1": 571, "symmetry": "E (⊥ c)", "relative_intensity": 0, "raman_active": true, "kinetic_energy": "O 63%, P 24%"}, {"frequency_cm-1": 582, "symmetry": "E (⊥ c)", "relative_intensity": 0, "raman_active": true, "kinetic_energy": "O 66%, P 21%"}, {"frequency_cm-1": 609, "symmetry": "B2", "relative_intensity": null, "raman_active": true, "kinetic_energy": "O 78%, P 21%"}, {"frequency_cm-1": 620, "symmetry": "A1 (∥ c)", "relative_intensity": 5, "raman_active": true, "kinetic_energy": "O 73%, P 24%"}, {"frequency_cm-1": 691, "symmetry": "A1 (∥ c)", "relative_intensity": 2, "raman_active": true, "kinetic_energy": "P 61%, O 37%"}, {"frequency_cm-1": 698, "symmetry": "B2", "relative_intensity": null, "raman_active": true, "kinetic_energy": "P 60%, O 40%"}, {"frequency_cm-1": 921, "symmetry": "E (⊥ c)", "relative_intensity": 74, "raman_active": true, "kinetic_energy": "O 79%, P 20%", "motion": "stretches P–O"}, {"frequency_cm-1": 1026, "symmetry": "A2", "relative_intensity": null, "raman_active": false, "kinetic_energy": "O 74%, V 25%", "motion": "stretches V–O"}, {"frequency_cm-1": 1028, "symmetry": "A1 (∥ c)", "relative_intensity": 4, "raman_active": true, "kinetic_energy": "O 74%, V 24%", "motion": "stretches V–O"}, {"frequency_cm-1": 1046, "symmetry": "E (⊥ c)", "relative_intensity": 3, "raman_active": true, "kinetic_energy": "O 98%", "motion": "stretches P–O"}, {"frequency_cm-1": 1050, "symmetry": "B1", "relative_intensity": null, "raman_active": true, "kinetic_energy": "O 59%, P 41%", "motion": "stretches P–O"}, {"frequency_cm-1": 1061, "symmetry": "B2", "relative_intensity": null, "raman_active": true, "kinetic_energy": "O 83%, P 17%", "motion": "stretches P–O"}, {"frequency_cm-1": 1067, "symmetry": "E (⊥ c)", "relative_intensity": 100, "raman_active": true, "kinetic_energy": "O 58%, P 41%", "motion": "stretches P–O"}, {"frequency_cm-1": 1076, "symmetry": "A1 (∥ c)", "relative_intensity": 5, "raman_active": true, "kinetic_energy": "O 84%, P 16%", "motion": "stretches P–O"}, {"frequency_cm-1": 1133, "symmetry": "B2", "relative_intensity": null, "raman_active": true, "kinetic_energy": "O 56%, P 43%", "motion": "stretches P–O"}, {"frequency_cm-1": 1134, "symmetry": "E (⊥ c)", "relative_intensity": 0, "raman_active": true, "kinetic_energy": "O 57%, P 41%", "motion": "stretches P–O"}, {"frequency_cm-1": 1174, "symmetry": "A2", "relative_intensity": null, "raman_active": false, "kinetic_energy": "O 60%, P 34%", "motion": "stretches P–O"}, {"frequency_cm-1": 1175, "symmetry": "A1 (∥ c)", "relative_intensity": 48, "raman_active": true, "kinetic_energy": "O 58%, P 40%", "motion": "stretches P–O"}, {"frequency_cm-1": 1400, "symmetry": "B1", "relative_intensity": null, "raman_active": true, "kinetic_energy": "H 87%", "motion": "bends NH₄ groups"}, {"frequency_cm-1": 1415, "symmetry": "E (⊥ c)", "relative_intensity": 14, "raman_active": true, "kinetic_energy": "H 86%", "motion": "bends NH₄ groups"}, {"frequency_cm-1": 1437, "symmetry": "E (⊥ c)", "relative_intensity": 12, "raman_active": true, "kinetic_energy": "H 87%", "motion": "bends NH₄ groups"}, {"frequency_cm-1": 1438, "symmetry": "A2", "relative_intensity": null, "raman_active": false, "kinetic_energy": "H 84%", "motion": "bends NH₄ groups"}, {"frequency_cm-1": 1459, "symmetry": "A1 (∥ c)", "relative_intensity": 2, "raman_active": true, "kinetic_energy": "H 87%", "motion": "bends NH₄ groups"}, {"frequency_cm-1": 1463, "symmetry": "B2", "relative_intensity": null, "raman_active": true, "kinetic_energy": "H 88%", "motion": "bends NH₄ groups"}, {"frequency_cm-1": 1504, "symmetry": "E (⊥ c)", "relative_intensity": 7, "raman_active": true, "kinetic_energy": "H 87%", "motion": "bends NH₄ groups"}, {"frequency_cm-1": 1509, "symmetry": "B2", "relative_intensity": null, "raman_active": true, "kinetic_energy": "H 86%", "motion": "bends NH₄ groups"}, {"frequency_cm-1": 1529, "symmetry": "A1 (∥ c)", "relative_intensity": 15, "raman_active": true, "kinetic_energy": "H 86%", "motion": "bends NH₄ groups"}, {"frequency_cm-1": 1708, "symmetry": "B1", "relative_intensity": null, "raman_active": true, "kinetic_energy": "H 100%", "motion": "bends NH₄ groups"}, {"frequency_cm-1": 1710, "symmetry": "A2", "relative_intensity": null, "raman_active": false, "kinetic_energy": "H 100%", "motion": "bends NH₄ groups"}, {"frequency_cm-1": 1712, "symmetry": "E (⊥ c)", "relative_intensity": 1, "raman_active": true, "kinetic_energy": "H 100%", "motion": "bends NH₄ groups"}, {"frequency_cm-1": 1719, "symmetry": "E (⊥ c)", "relative_intensity": 0, "raman_active": true, "kinetic_energy": "H 100%", "motion": "bends NH₄ groups"}, {"frequency_cm-1": 1727, "symmetry": "A1 (∥ c)", "relative_intensity": 0, "raman_active": true, "kinetic_energy": "H 99%", "motion": "bends NH₄ groups"}, {"frequency_cm-1": 1733, "symmetry": "B2", "relative_intensity": null, "raman_active": true, "kinetic_energy": "H 99%", "motion": "bends NH₄ groups"}, {"frequency_cm-1": 3023, "symmetry": "A1 (∥ c)", "relative_intensity": 36, "raman_active": true, "kinetic_energy": "H 93%", "motion": "stretches N–H"}, {"frequency_cm-1": 3030, "symmetry": "E (⊥ c)", "relative_intensity": 98, "raman_active": true, "kinetic_energy": "H 93%", "motion": "stretches N–H"}, {"frequency_cm-1": 3067, "symmetry": "B2", "relative_intensity": null, "raman_active": true, "kinetic_energy": "H 94%", "motion": "stretches N–H"}, {"frequency_cm-1": 3314, "symmetry": "E (⊥ c)", "relative_intensity": 48, "raman_active": true, "kinetic_energy": "H 96%", "motion": "stretches N–H"}, {"frequency_cm-1": 3317, "symmetry": "A1 (∥ c)", "relative_intensity": 14, "raman_active": true, "kinetic_energy": "H 97%", "motion": "stretches N–H"}, {"frequency_cm-1": 3330, "symmetry": "B1", "relative_intensity": null, "raman_active": true, "kinetic_energy": "H 92%", "motion": "stretches N–H antisymmetrically"}, {"frequency_cm-1": 3331, "symmetry": "A2", "relative_intensity": null, "raman_active": false, "kinetic_energy": "H 91%", "motion": "stretches N–H antisymmetrically"}, {"frequency_cm-1": 3339, "symmetry": "B2", "relative_intensity": null, "raman_active": true, "kinetic_energy": "H 96%", "motion": "stretches N–H"}, {"frequency_cm-1": 3359, "symmetry": "E (⊥ c)", "relative_intensity": 17, "raman_active": true, "kinetic_energy": "H 92%", "motion": "stretches N–H antisymmetrically"}, {"frequency_cm-1": 3521, "symmetry": "E (⊥ c)", "relative_intensity": 5, "raman_active": true, "kinetic_energy": "H 93%", "motion": "stretches N–H antisymmetrically"}, {"frequency_cm-1": 3521, "symmetry": "B2", "relative_intensity": null, "raman_active": true, "kinetic_energy": "H 93%", "motion": "stretches N–H antisymmetrically"}, {"frequency_cm-1": 3524, "symmetry": "A1 (∥ c)", "relative_intensity": 31, "raman_active": true, "kinetic_energy": "H 93%", "motion": "stretches N–H antisymmetrically"}]}}, "ground_state": {"method": "r²SCAN+U+rVV10", "program": "dft", "energy_above_hull_meV_per_atom": 14, "magnetic_order": "antiferromagnetic"}, "notes_on_the_results": {"notes": ["The second strongest line, at 3030 cm⁻¹, is 98% as strong as the strongest, so a small error could make them change places. No line or strength counts as a value, since the structure is unstable.", "The Born charges, as means over directions and each element's atoms, are −0.71 for N, 0.51 for H, 3.28 for V, 3.70 for P and −1.67 for O. A line's dipole needn't follow from the mean Born charges, since their principal values run from 0.25 to 1.35 for H, from 2.29 to 3.78 for V, from 2.90 to 4.17 for P and from −3.70 to −0.70 for O.", "An imaginary frequency means that in r²SCAN+U+rVV10 the crystal would distort along that vibration. Moving the atoms along the vibration at 192i cm⁻¹ would lower the space group to P4."]}, "run_times": {"this_property": ["r²SCAN+U+rVV10 finite-difference Γ-point phonons with their ground state (42 atoms, 54 k-points, spin-polarised): 35 min on 16 vCPUs (Intel Xeon).", "r²SCAN+U+rVV10 single point with Berry-phase polarisation, 42 runs (42 atoms, 96 k-points, spin-polarised): 21 s to 1.8 min each on 16 vCPUs, summing to 35 min.", "HSE06 single point (42 atoms, 16 k-points, spin-polarised): 2.2 min on 16 vCPUs (AMD EPYC).", "HSE06 DFPT permittivity and Born charges with their ground state (42 atoms, 16 k-points, further k-points of its own for the field's response, spin-polarised): 7.6 min on 32 vCPUs (Intel Xeon).", "Together these used 23 vCPU-hours."]}}